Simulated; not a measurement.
{"formula": "SiC", "space_group": "P3m1", "property": "surface energy and band edges", "of": {"face": "(1 1 -2 0)", "termination": "SiC, with SiC at 1.54 Å beneath it as cut"}, "method": {"name": "r²SCAN on a slab, with HSE06 for the band edges that are marked so", "program": "our DFT code", "known_error": "In our tests on ten faces, ionisation energies were on average 0.4 eV off in HSE06 and 0.8 in r²SCAN, and up to 1.1 and 1.7 too low (MgO), and seven faces' affinities 0.3 and 0.4 eV off on average, and up to 0.9 and 1.2; the surface energy is untested."}, "notes": ["The band edges are the crystal's own, and leave out the face's states in the gap.", "The cut breaks 14.9 Si–C (1.88 to 1.89 Å) bonds per nm², for the two new faces together.", "The slab is bare and stoichiometric. A learned potential (PET-OMat) chose its cut and starting positions, from which r²SCAN relaxed it, with its middle held. A reconstruction may have been missed.", "The remaining notes are on the crystal's structure and ground state.", "The gap in r²SCAN is typically 20 to 30% too narrow, by our tests."], "caution": "The crystal's structure or ground state is in some doubt; see the notes after the results.", "structure": {"cell": {"a": 3.078, "c": 12.593}, "sites": [["Si", "1a", 0, 0, 0], ["Si", "1a", 0, 0, 0.4005], ["Si", "1b", "1/3", "2/3", 0.2001], ["Si", "1b", "1/3", "2/3", 0.6005], ["Si", "1c", "2/3", "1/3", 0.8003], ["C", "1a", 0, 0, 0.15], ["C", "1a", 0, 0, 0.5509], ["C", "1b", "1/3", "2/3", 0.3505], ["C", "1b", "1/3", "2/3", 0.7505], ["C", "1c", "2/3", "1/3", 0.9503]], "relaxed_in": "r²SCAN", "starting_structure": "a calculated one from the Materials Project", "slab": {"atoms": 110, "thickness_A": 16.9, "surface_cell": {"a": 5.33, "b": 12.59, "gamma": 90.0}}}, "values": {"surface_energy_J_per_m2": 3.06, "ionisation_energy_eV": 6.08, "electron_affinity_eV": 3.97, "ionisation_energy_hse06_eV": 6.45, "electron_affinity_hse06_eV": 3.82, "gap_at_face_eV": 1.06, "filled_surface_states_above_valence_top_eV": 0.42, "empty_surface_states_below_conduction_bottom_eV": 0.63, "tensile_surface_stress_averaged_over_directions_N_per_m": -1.2, "outer_atoms_move_out_from_slab_middle_A": {"Si": -0.23, "C": -0.02}}, "measured": ["Measured on SiC (4H, P63mc): electron affinity 3.7 eV (approximate).", "Measured on SiC (4H, P63mc): electron affinity 3.17 eV.", "Measured on SiC (cubic, F-43m): ionisation energy 7 eV (photoemission threshold).", "Measured on SiC (hexagonal, P63mc): mean surface energy 3 J/m²."], "ground_state": {"method": "r²SCAN", "program": "our DFT code", "energy_above_hull_meV_per_atom": 0, "magnetic_order": "none"}, "notes_on_the_results": {"notes": ["The remaining notes are on the crystal's structure and ground state.", "Another structure of this formula is level with the crystal within the error of its estimate. The estimate rests on a stored DFT result in VASP's r²SCAN, shifted by a fit to the scale of our DFT code's r²SCAN. Only the shift depends on a structure that a learned potential relaxed."]}, "run_times": {"this_property": ["The learned potential PET-OMat, first guess at the structure, which DFT may not use (10 atoms): 8 s on 4 vCPUs (AMD EPYC).", "The learned potential PET-OMat, screening and relaxations of candidate slabs, 5 runs (at most 128 atoms): from 30 s (1 face) to 5.3 min (14 faces) on 16 vCPUs (AMD EPYC), summing to 13 min.", "Our DFT code, r²SCAN relaxation in a fixed cell, 2 runs (cell with vacuum, 5 steps): 27 s (70 atoms, 8 k-points) and 52 s (110 atoms, 10 k-points) on 16 vCPUs (AMD EPYC).", "Our DFT code, r²SCAN single point, 18 runs: from 7 s (10 atoms, 1,944 k-points) to 2.9 min (120 atoms, 45 k-points, cell with vacuum) on 16 vCPUs (AMD EPYC), summing to 17 min.", "Our DFT code, r²SCAN single point, 8 runs: from 4 s (10 atoms, 98 k-points) to 17 s (10 atoms, 396 k-points) on 4 vCPUs (AMD EPYC), summing to 94 s.", "Our DFT code, r²SCAN single point with band energies (110 atoms, 18 k-points, bands at 22 k-points, cell with vacuum): 1.7 min on 16 vCPUs (AMD EPYC).", "Our DFT code, r²SCAN single point with band energies, 2 runs (10 atoms, bands at 1 k-point): 4 s (98 k-points) and 5 s (144 k-points) on 4 vCPUs (AMD EPYC).", "Our DFT code, HSE06 single point with band energies (10 atoms, 144 k-points, bands at 1 k-point): 13 s on 16 vCPUs (AMD EPYC).", "Our DFT code, HSE06 single point (70 atoms, 8 k-points, cell with vacuum): 13 min on 16 vCPUs (AMD EPYC).", "Together these used 13 vCPU-hours.", "These runs were for 7 cuts of its faces together."]}}